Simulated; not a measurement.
{"formula": "Cs2LiFe(CN)6", "space_group": "Fm-3m", "property": "band gap", "method": {"name": "HSE06, without phonons or spin–orbit coupling", "program": "dft", "known_error": "In our tests on 44 magnetic insulators of 3d metals, HSE06 missed the measured gap, mostly an edge of absorption, by 0.7 eV on average, and was usually too wide."}, "notes": ["The least direct gap is taken within one spin.", "HSE06's band edges were sought on its k-mesh, at points where the ground state's bands lie at or near their edges, and where its own levels pointed to a narrower gap. So a place that symmetry doesn't fix is usually taken from those bands, and is only rough.", "HSE06 can open a false gap in a magnetic chalcogenide, pnictide or intermetallic compound of V, Cr, Fe, Co or Ni that is really a metal, or make a real gap far too wide: in one of our tests three times the measured one.", "Excitations within a partly filled d shell can absorb light far below this gap.", "Coordinates of k are in the reciprocal axes of the conventional cell.", "The remaining notes are on the crystal's structure and ground state.", "r²SCAN can choose the wrong magnetic order, or give one to a crystal that really has none."], "caution": "The crystal's structure or ground state is in some doubt; see the notes after the results.", "structure": {"cell": {"a": 10.53}, "sites": [["Cs", "8c", 0.25, 0.25, 0.25], ["Li", "4a", 0, 0, 0], ["Fe", "4b", 0.5, 0.5, 0.5], ["C", "24e", 0.3189, 0, 0], ["N", "24e", 0.2084, 0, 0]], "relaxed_in": "r²SCAN", "starting_structure": "a measured one from the Crystallography Open Database"}, "values": {"band_gap_eV": 2.84, "gap_type": "indirect", "valence_top_at": "X", "conduction_bottom_at": "Γ", "least_direct_gap_eV": 3.1, "least_direct_gap_at": "near k = (0.75, 0.16, 0.16)"}, "ground_state": {"method": "r²SCAN", "program": "dft", "energy_above_hull_meV_per_atom": 117, "band_gap_eV": 0.71, "magnetic_order": "ferromagnetic", "kind_of_order_is_decided_in_this_method": false}, "notes_on_the_results": {"notes": ["Both edges belong to the minority spin.", "The remaining notes are on the crystal's structure and ground state.", "Learned potentials relaxed some other structures of this formula and put them higher, and DFT didn't calculate them, so one may still be lower.", "The magnetic order is undecided, since the lowest states are too close to rank with confidence.", "The gap depends on the order: in r²SCAN and on the same k-points, another state, with opposed spins and no net moment, has a gap that is 0.13 eV wider.", "A distortion to a lower symmetry strains the crystal by up to 1.3% and shifts atoms by up to 0.03 Å, which is averaged out in the structure that is given."]}, "run_times": {"this_property": ["HSE06 single point with band energies (16 atoms, 3×3×3 k-mesh, bands at 4 k-points, spin-polarised): 40 s on 16 vCPUs (AMD EPYC)."]}}